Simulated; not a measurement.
{"material": "α-In₂Se₃-type In₂S₃ (fourfold side down) on α-In₂Se₃-type In₂S₃ (fourfold side up), antiparallel, under a vertical pressure of 4 GPa", "series": ["α-In₂Se₃-type In₂S₃ (fourfold side down) on α-In₂Se₃-type In₂S₃ (fourfold side up), antiparallel: the vertical pressure changes"], "method": "Plane-wave PAW DFT in VASP, with static nuclei and a dipole correction, for a free-standing stack. It's relaxed in r²SCAN+rVV10 at 380 eV and 12×12 k-points, and again in each of rev-vdW-DF2, optB86b-vdW and LDA, on that method's own lattice. The lattice is the lone layer's. HSE06-D3(BJ) gives single points on the r²SCAN+rVV10 structures, at 350 eV and 6×6 k-points. Levels are generalised Kohn–Sham ones, on the mesh and the lines of symmetry, or for HSE06 on its mesh and at the main method's edges and valleys. Spin–orbit coupling is left out unless it's named, and starts with spin were tried in r²SCAN+rVV10. Each layer's type of structure is assumed, and it may never have been made in that form. The whole upper layer is shifted along the cell's long diagonal, and at each shift only its mean place in the plane is held. Each stacking keeps its symmetry, which in the hollows is threefold. Barriers and stresses are read from a Fourier series through those energies and slopes. The pressure is a constant force on the outermost atoms, whose work the energies include. Real bilayers switch by moving their walls, so the barrier gives no coercive field. The FFT grids are set by hand, so that compared runs share them, and VASP warns wherever one is under its accurate size.", "definitions": "In the eclipsed stacking the facing anions lie over each other, and the hollow ones are a third and two thirds of the cell's long diagonal from it. A stacking's letters are its planes' sites from the bottom, with capitals for the anions and a space between layers. Two layers are parallel if the sites run the same way from the first plane of each to its second. The binding energy is against the layers alone on the same lattice, per area of one interface, and a spacing is between the facing planes of atoms. The potential's step is the electrostatic potential in the vacuum above less that below, and so is positive where the dipole points up. An electron's vacuum level is that much higher below than above. The polarisation is the dipole per area, which is ε₀ times the step. The moved electrons are those that cross the middle of a gap as the layers are put together.", "known_errors": ["Against measurements, r²SCAN+rVV10's mean absolute error, as a share of their mean, is 16% for the steps of BN's and four dichalcogenides' parallel stacks of 2 to 6 layers (chiefly Wang et al., arXiv:2108.07659, and Cao et al., arXiv:2407.20303; 14 values, mostly too low; 18% in changes between like cases, with 13 of 16 the right way; mark met); 2.8% for a BN bilayer's steps up to 1.7 GPa (arXiv:2609.30491; 5 values, mostly too high; 13% in changes between like cases, with 10 of 10 the right way; mark met); 6% for the splittings at K between the layers of WSe₂ (2 values; 36% in changes between like cases, with 1 of 1 the right way; mark met); 7% for bilayers' shear modes (10 values, mostly too low; 29% in changes between like cases, with 4 of 4 the right way; mark met); 6% for their breathing modes (7 values, mostly too low; 48% in changes between like cases, with 5 of 5 the right way; mark met); 51% for a shear wall's width in WS₂ (Weston et al., arXiv:1911.12664, who don't define it; 1 value, too high; mark missed); 0.3% for hexagonal layers' lattice constants, against their bulk crystals' (11 values, mostly too high; 2.2% in changes between like cases, with 53 of 53 the right way; mark met); 1.6% for the distances between layers' middles, against their bulk crystals' (13 values, mostly too high; 3.4% in changes between like cases, with 67 of 67 the right way; mark met). The marks are our own, and were set beforehand.", "Barriers and binding energies weren't checked against measurements. In an early sample of these bilayers, the bridge's energy differs from the RPA's by 6% (40 cases, and 30% at worst) in r²SCAN+rVV10, and by 77% (40 cases, mostly above, and 124% at worst) in HSE06-D3(BJ). Neither the RPA nor HSE06-D3(BJ) has its own spacings, on which that energy depends steeply.", "The LDA has no long-range dispersion. Its binding energies in an early sample of bilayers differ from r²SCAN+rVV10's by 34% (144 cases, mostly below, and 50% at worst).", "In an early sample, Quantum ESPRESSO differs from VASP by 7% (47 cases, mostly below, and at worst −9.9 against +1.9 mV) in the step, and 11% (56 cases, mostly below, and 18% at worst) in the bridge's energy. Each such percentage is the sum of the differences' sizes over the sum of the values'. A later case can differ by more than the sample's worst.", "A Janus layer's own step differs between the codes through Quantum ESPRESSO's potentials, which were made for PBE. In one MoSSe layer its step is 11% under VASP's with PseudoDojo's and 5% over with SG15's, while harder potentials move VASP's by under 2%.", "Band edges and gaps weren't checked against measurements. These methods' gaps, HSE06's included, are usually under a free layer's quasiparticle gap.", "Sliding needn't be the easiest way out of a hollow, since a layer of this type can also change into its β form. "], "doubts": ["Some of these results are doubtful; see the notes after them."], "layers_from_the_bottom": [{"layer": "α-In₂Se₃-type In₂S₃ (fourfold side up)", "structure": "of α-In₂Se₃'s type", "r²SCAN+rVV10": {"own_lattice_constant_A": 3.868, "strain_percent": 0.0, "size_of_its_own_step_V": 1.64}}, {"layer": "α-In₂Se₃-type In₂S₃ (fourfold side down)", "structure": "of α-In₂Se₃'s type", "r²SCAN+rVV10": {"own_lattice_constant_A": 3.868, "strain_percent": 0.0, "size_of_its_own_step_V": 1.64}}], "symmetry": "The two hollow stackings are each other's mirror images, with the same energy and opposite dipoles. So only the first is listed, and the bridge and the eclipsed stacking have no vertical dipole.", "lattice_constant_A": {"r²SCAN+rVV10": 3.868, "rev-vdW-DF2": 3.891, "optB86b-vdW": 3.882, "LDA": 3.824}, "stackings": {"first hollow": {"sites": "AcBbA BcCaB", "spacing_A": {"r²SCAN+rVV10": 2.597, "rev-vdW-DF2": 2.525, "optB86b-vdW": 2.527, "LDA": 2.431}, "potential's_step_mV": {"r²SCAN+rVV10": 36.1, "rev-vdW-DF2": 23.3, "optB86b-vdW": 21.5, "LDA": 17.2, "HSE06-D3(BJ)": 43.9}, "upward_force_left_on_the_upper_layer_eV_per_A_per_cell": {"HSE06-D3(BJ)": -0.115}, "electrons_moved_up_1e12_per_cm2": {"r²SCAN+rVV10": [-0.11]}, "rise_of_the_mean_potential_at_the_atoms_between_the_layers_mV": {"r²SCAN+rVV10": 37.6, "rev-vdW-DF2": 25.6, "rev-vdW-DF2 with spin–orbit coupling": 25.4, "optB86b-vdW": 24.7, "LDA": 19.1, "HSE06": 45.3}, "shear_mode_of_rigid_layers_per_cm": {"r²SCAN+rVV10": 25.7, "rev-vdW-DF2": 25.9, "optB86b-vdW": 25.9, "LDA": 27.5}, "breathing_mode_of_rigid_layers_per_cm": {"r²SCAN+rVV10": 44.4, "rev-vdW-DF2": 44.1, "optB86b-vdW": 44.1, "LDA": 46.3}, "gap_eV": {"r²SCAN+rVV10": 1.41, "rev-vdW-DF2": 0.925, "rev-vdW-DF2 with spin–orbit coupling": 0.924, "optB86b-vdW": 0.962, "LDA": 0.962, "HSE06": 1.861}, "valence_and_conduction_edges_against_the_vacuum_above_eV": {"r²SCAN+rVV10": [-7.426, -6.016], "rev-vdW-DF2": [-7.222, -6.297], "rev-vdW-DF2 with spin–orbit coupling": [-7.219, -6.295], "optB86b-vdW": [-7.19, -6.228], "LDA": [-7.206, -6.245], "HSE06": [-7.753, -5.893]}, "their_places": {"r²SCAN+rVV10": ["0.29 of the way from Γ to M, with 100% and 0% on the layers from the bottom", "Γ, with 44% and 56% on the layers from the bottom"], "rev-vdW-DF2 with spin–orbit coupling": ["0.33 of the way from Γ to M, with 98% and 2% on the layers from the bottom", "Γ, with 44% and 56% on the layers from the bottom"], "HSE06": ["0.29 of the way from Γ to M, with 100% and 0% on the layers from the bottom", "Γ, with 45% and 55% on the layers from the bottom"]}}, "bridge": {"sites": "midway between the hollows", "energy_over_the_first_hollow_meV_per_cell": {"r²SCAN+rVV10": 61.44, "LDA": 64.58, "HSE06-D3(BJ)": 70.23}, "spacing_A": {"r²SCAN+rVV10": 2.716, "LDA": 2.564}, "upward_force_left_on_the_upper_layer_eV_per_A_per_cell": {"HSE06-D3(BJ)": -0.11}}, "eclipsed": {"sites": "AcBbA AbBcA", "energy_over_the_first_hollow_meV_per_cell": {"r²SCAN+rVV10": 322.71, "rev-vdW-DF2": 329.03, "optB86b-vdW": 330.32, "LDA": 322.73, "HSE06-D3(BJ)": 364.31}, "spacing_A": {"r²SCAN+rVV10": 3.3, "rev-vdW-DF2": 3.246, "optB86b-vdW": 3.244, "LDA": 3.188}, "upward_force_left_on_the_upper_layer_eV_per_A_per_cell": {"HSE06-D3(BJ)": -0.106}}}, "sliding_between_the_hollows": {"change_in_the_step_from_the_first_to_the_second_mV": {"r²SCAN+rVV10": -72.1, "rev-vdW-DF2": -46.6, "optB86b-vdW": -42.9, "LDA": -34.5, "HSE06-D3(BJ)": -87.7}, "half_the_change_in_polarisation_pC_per_m": {"r²SCAN+rVV10": 0.319, "rev-vdW-DF2": 0.206, "optB86b-vdW": 0.19, "LDA": 0.153, "HSE06-D3(BJ)": 0.388}, "methods_agree_on_that_change's_sign": "yes"}, "r²SCAN+rVV10_along_the_long_diagonal": {"shift_from_the_eclipsed_stacking_A": [0.0, 2.233, 3.349], "energy_meV_per_cell": [322.71, 0.0, 61.44], "spacing_A": [3.3, 2.597, 2.716], "potential's_step_mV": [0.0, 36.1, 0.0]}, "r²SCAN+rVV10_structure_in_the_first_hollow": {"cell_A": [[3.3495, -1.9338, 0.0], [3.3495, 1.9338, 0.0], [0.0, 0.0, 30.0]], "fractional_positions": {"S": "0.0000 0.0000 0.2493; 0.3333 0.3333 0.3412; 0.0000 0.0000 0.4568; 0.3333 0.3333 0.5433; 0.6667 0.6667 0.6588; 0.3333 0.3333 0.7507", "In": "0.6667 0.6667 0.2882; 0.3333 0.3333 0.4199; 0.6667 0.6667 0.5801; 0.0000 0.0000 0.7117"}}, "notes_on_the_results": {"doubts": ["A layer's own planes slip into another stacking at these shifts from the eclipsed one, with these energies a cell over the first hollow: in r²SCAN+rVV10 at 1.1 Å (−159 meV) and 2.8 Å (−286 meV); in rev-vdW-DF2 at 1.1 Å (−175 meV) and 2.8 Å (−316 meV); in optB86b-vdW at 1.1 Å (−191 meV) and 2.8 Å (−349 meV); in LDA at 1.1 Å (−187 meV) and 2.8 Å (−367 meV). Holding its mean place shears it, which can set that off. Those points are left out below, and where one lies between the hollows no barrier, stress or wall is given. In the hollows the layers may keep their form only by symmetry."]}, "run_times": ["r²SCAN+rVV10 relaxation in VASP, 3 runs (5 atoms): 184 to 215 s each on 8 vCPUs (AMD EPYC).", "r²SCAN+rVV10 relaxation in VASP, 17 runs (5 to 10 atoms): 323 to 2,878 s each on 16 vCPUs (AMD EPYC, Intel Xeon).", "r²SCAN+rVV10 single point and bands in VASP (10 atoms): 341 s on 16 vCPUs (AMD EPYC).", "r²SCAN+rVV10 single points in VASP (10 atoms): 832 s on 16 vCPUs (Intel Xeon).", "rev-vdW-DF2 relaxation in VASP, 6 runs (5 to 10 atoms): 113 to 426 s each on 8 vCPUs (AMD EPYC, Intel Xeon).", "rev-vdW-DF2 relaxation in VASP, 7 runs (10 atoms): 297 to 1,989 s each on 16 vCPUs (AMD EPYC, Intel Xeon).", "rev-vdW-DF2 single point and bands in VASP (10 atoms): 97 s on 16 vCPUs (Intel Xeon).", "rev-vdW-DF2 single point and bands with spin–orbit coupling in VASP (10 atoms): 633 s on 32 vCPUs (AMD EPYC).", "rev-vdW-DF2 single points in VASP (10 atoms): 777 s on 8 vCPUs (AMD EPYC).", "optB86b-vdW relaxation in VASP, 6 runs (5 to 10 atoms): 209 to 502 s each on 8 vCPUs (AMD EPYC, Intel Xeon).", "optB86b-vdW relaxation in VASP, 7 runs (10 atoms): 756 to 2,053 s each on 16 vCPUs (AMD EPYC, Intel Xeon).", "optB86b-vdW single point and bands in VASP (10 atoms): 216 s on 16 vCPUs (AMD EPYC).", "optB86b-vdW single points in VASP (10 atoms): 396 s on 8 vCPUs (AMD EPYC).", "LDA relaxation in VASP, 6 runs (5 to 10 atoms): 53 to 392 s each on 8 vCPUs (AMD EPYC, Intel Xeon).", "LDA relaxation in VASP, 6 runs (10 atoms): 339 to 1,867 s each on 16 vCPUs (AMD EPYC, Intel Xeon).", "LDA single point and bands in VASP (10 atoms): 105 s on 16 vCPUs (Intel Xeon).", "LDA single points in VASP (10 atoms): 594 s on 8 vCPUs (AMD EPYC).", "HSE06-D3(BJ) single point in VASP, 3 runs (10 atoms): 789 to 2,257 s each on 32 vCPUs (AMD EPYC).", "r²SCAN+rVV10 single points with spin in VASP (10 atoms): 701 s on 16 vCPUs (AMD EPYC).", "r²SCAN+rVV10 single points of the layers, together and alone, in VASP (10 atoms): 257 s on 16 vCPUs (AMD EPYC)."]}